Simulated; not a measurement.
{"formula": "K3Pr2YS6", "space_group": "C2/m", "property": "electric field gradients and quadrupole couplings", "method": {"name": "r²SCAN+rVV10", "program": "our DFT code", "known_error": "In our tests on 74 crystals, 83 quadrupole couplings of various elements lay typically 10% from the measured ones, and within 25% four times in five, though small ones can be far off."}, "notes": ["The gradients are for atoms at rest. Vzz is the tensor's principal value of largest size. A coupling is the size of eQVzz/h, for the isotope's tabulated quadrupole moment Q (Stone, IAEA, INDC(NDS)-0833, 2021). A site's number counts its element's sites in the structure's order.", "Any hyperfine field from the 4f moments of Pr is left out.", "The remaining notes are on the crystal's structure and ground state.", "Pr is calculated as trivalent, with its 4f electrons held in the core, so their moment and levels are left out. Its PAW file is pslibrary's, regenerated with an added f projector that was set by agreement with VASP.", "The gap in r²SCAN+rVV10 is usually too narrow, but the 4f levels that are left out, above all Pr's and Tb's, can really lie inside a wide gap, and make the real one narrower still."], "values": {"sites": {"K1": {"Vzz_1e21_V_per_m2": -1.55, "asymmetry": 0.19, "Vzz_axis": "at 42° to its shortest bond (to S)", "isotope": "39K", "quadrupole_coupling_size_MHz": 2.26, "highest_NQR_line_MHz": 1.14}, "K2": {"Vzz_1e21_V_per_m2": -1.45, "asymmetry": 0.02, "Vzz_axis": "at 41° to its shortest bond (to S)", "isotope": "39K", "quadrupole_coupling_size_MHz": 2.11, "highest_NQR_line_MHz": 1.06}, "Pr": {"Vzz_1e21_V_per_m2": null}, "Y": {"Vzz_1e21_V_per_m2": 1.23, "asymmetry": 0.03}, "S1": {"Vzz_1e21_V_per_m2": 0.65, "asymmetry": 0.02, "isotope": "33S", "quadrupole_coupling_size_MHz": 1.09, "highest_NQR_line_MHz": 0.546}, "S2": {"Vzz_1e21_V_per_m2": 0.64, "asymmetry": 0.08, "isotope": "33S", "quadrupole_coupling_size_MHz": 1.08, "highest_NQR_line_MHz": 0.539}}}, "structure": {"cell": {"a": 7.183, "b": 12.442, "c": 7.67, "beta": 108.21}, "sites": [["K", "2a", 0, 0, 0], ["K", "4g", 0, 0.3321, 0], ["Pr", "4h", 0, 0.1665, 0.5], ["Y", "2d", 0, 0.5, 0.5], ["S", "4i", 0.247, 0, 0.7097], ["S", "8j", 0.2315, 0.3384, 0.7097]], "relaxed_in": "r²SCAN+rVV10", "starting_structure": "a calculated one from the Alexandria database"}, "ground_state": {"method": "r²SCAN+rVV10", "program": "our DFT code", "energy_above_hull_meV_per_atom": 5, "magnetic_order_without_4f_moments": "none"}, "notes_on_the_results": {"notes": ["In 10²¹ V/m², Vzz comes out as +4.81 (asymmetry 0.01) at Pr. That isn't given as a value, since the 4f electrons are frozen as a round shell, which leaves out their own gradient."]}, "run_times": {"this_property": ["Our DFT code, r²SCAN+rVV10 single point with electric field gradients (12 atoms, 120 k-points): 10 s on 16 vCPUs (Intel Xeon)."]}}